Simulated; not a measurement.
{"formula": "AuAsSe", "space_group": "Pca2_1", "property": "dielectric response", "method": {"name": "r²SCAN perturbation theory for the field, and r²SCAN+rVV10 finite displacements for the vibrations, at 0 K", "program": "dft", "known_error": "In our tests against measurements, in r²SCAN, electronic permittivities over 5, in transition metals' compounds, were typically 16% too high (12 crystals), and static ones under 20 in those compounds were 13% off (10, mostly measured at room temperature)."}, "notes": ["In our tests on crystals that have gaps under 1.5 eV and no Pb or Bi, the electronic permittivity was up to 40% off.", "The indices and the reflectance, at normal incidence, hold well below the gap and above the vibrations, and the polarisability is by Clausius and Mossotti's relation. A single permittivity is a mean over directions, and the single index and the reflectance follow from the mean electronic permittivity. The principal indices are listed lowest first, and the birefringence is their spread.", "Tensors have x along a and y in the plane of a and b, and a Born tensor is that of the atom at its site's listed position, with a row for each direction of the field.", "The listed frequencies are harmonic, at Γ and transverse, with each degenerate set given once. Stability away from Γ wasn't calculated.", "The static permittivity is for a cell that keeps its shape, so it leaves out any part from a piezoelectric strain.", "The values leave out spin–orbit coupling.", "The remaining notes are on the crystal's structure and ground state.", "The crystal lies 16 meV per atom above another structure of this formula, one from our own calculations in space group Pbca."], "caution": "Some of these results are doubtful; see the notes after them.", "values": {"static_permittivity": 17.8, "electronic_permittivity": 16.1, "ionic_permittivity": 1.68, "refractive_index": 4.02, "principal_refractive_indices": [3.075, 4.38, 4.444], "birefringence": 1.369, "reflectance_below_the_gap": 0.362, "electronic_polarisability_Å3_per_formula_unit": 13.9, "static_permittivity_tensor": [[9.84, 0, 0], [0, 21.2, 0], [0, 0, 22.4]], "electronic_permittivity_tensor": [[9.46, 0, 0], [0, 19.2, 0], [0, 0, 19.8]], "born_charges_e": [{"site": "Au", "mean": 0.08, "tensor": [[0.42, -0.14, 0.13], [-0.25, -0.02, 0.4], [0.25, -0.44, -0.16]]}, {"site": "As", "mean": 1.28, "tensor": [[0.27, -0.09, -0.27], [-0.39, 1.63, 0.98], [-0.77, 0.72, 1.92]]}, {"site": "Se", "mean": -1.36, "tensor": [[-0.69, 0.06, -0.03], [0.49, -1.61, -0.57], [-0.35, -0.58, -1.77]]}], "infrared_active_frequencies_cm-1": [20, 42, 60, 93, 94, 95, 101, 104, 112, 152, 154, 155, 186, 194, 200, 201, 202, 202, 227, 227, 228, 247, 256, 257], "permittivity_that_each_adds": [0.05, 0.03, 0.01, 0.28, 0.13, 0.0, 0.18, 0.04, 0.02, 0.03, 0.02, 0.05, 0.34, 0.0, 0.04, 0.0, 0.09, 0.0, 0.0, 0.0, 0.01, 0.16, 0.01, 0.19], "other_optical_frequencies_cm-1": [26, 58, 91, 100, 157, 186, 198, 226, 247], "highest_polar_longitudinal_frequency_cm-1": 261}, "structure": {"cell": {"a": 8.079, "b": 5.978, "c": 5.791}, "sites": [["Au", "4a", 0.0025, 0.2413, 0], ["As", "4a", 0.1003, 0.1348, 0.3932], ["Se", "4a", 0.0964, 0.6386, 0.1003]], "relaxed_in": "r²SCAN+rVV10", "starting_structure": "a calculated one from the Open Quantum Materials Database"}, "ground_state": {"method": "r²SCAN+rVV10", "program": "dft", "energy_above_hull_meV_per_atom": 16, "magnetic_order": "none"}, "notes_on_the_results": {"notes": ["Light that passes straight through the layers has indices of 4.380 and 4.444, which differ by 0.064. The least direct gap is only 0.77 eV in r²SCAN+rVV10, whose gaps are usually too narrow, so the electronic permittivity and the figures that grow with it may be too large. In our tests r²SCAN's ε∞ was 7% above measurement in GaAs, but 29% in Cu₂O, whose band edge has d states.", "For a field straight across the layers the static permittivity is 9.84. Of the 1.68 that the ions add to the mean permittivity, 0.34 comes from the vibration at 186 cm⁻¹ (kinetic energy 67% Se and 29% As), 0.28 from that at 93 cm⁻¹ (64% Au, 20% As and 15% Se) and 0.19 from that at 257 cm⁻¹ (54% As and 46% Se). The polar vibrations' mean frequency, weighted by what each adds and taken over inverse squares, is 130 cm⁻¹. That leaves out those under 60 cm⁻¹, which together add only 0.08.", "The lowest optical vibration's kinetic energy is 58% Au, 21% Se and 21% As, and the highest one's 54% As and 46% Se.", "The lowest vibration at Γ, at 20 cm⁻¹, is too near zero to tell whether the crystal would distort.", "The remaining notes are on the crystal's structure and ground state.", "In r²SCAN+rVV10, a gap as narrow as this crystal's is often half the real one, or less."]}, "run_times": {"this_property": ["r²SCAN+rVV10 finite-difference Γ-point phonons with their ground state (12 atoms, 150 k-points): 5.2 min on 16 vCPUs (Intel Xeon).", "r²SCAN DFPT permittivity and Born charges with their ground state (12 atoms, 150 k-points, further k-points of its own for the field's response): 87 s on 16 vCPUs (AMD EPYC).", "Together these used 1.8 vCPU-hours."]}}